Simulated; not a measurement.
{"formula": "SrCuSi4O10", "space_group": "P4/ncc", "property": "lattice thermal conductivity", "of": {"temperature_K": 600}, "method": {"name": "the phonons' Boltzmann equation with three-phonon, four-phonon and isotope scattering but none by spins, and wave-like tunnelling between branches, on forces from r²SCAN", "program": "The DFT code, phono3py 4.13 and FourPhonon 1.3, with our own scripts for the force constants", "known_error": "In our tests near 300 K, some in PBEsol, crystals that were too anharmonic for this method or had imaginary modes came out at 0.3 to 4 times the measured value."}, "notes": ["The forces are those of the ferromagnetic state that was calculated, at 0 K. Heat that the spins carry is left out, and so is their scattering of phonons. That scattering would lower the lattice's part, above all where the spins are disordered. In our test at 300 K, MnF₂, MnO and MnTe, and NiO and Fe₂O₃ with a U, came out at 0.7 to 1.4 times their measured conductivities, but Cr₂O₃ at 3.4 times.", "An element's sites are numbered in the order in which the structure lists them.", "Wavevectors q are in the reciprocal axes of the conventional cell.", "The remaining notes are on the crystal's structure and ground state.", "r²SCAN can choose the wrong magnetic order, or give one to a crystal that really has none."], "caution": "Some of these results are doubtful; see the notes after them.", "structure": {"origin_choice": 2, "cell": {"a": 7.378, "c": 15.669}, "sites": [["Sr", "4b", 0.75, 0.25, 0], ["Cu", "4c", 0.25, 0.25, 0.0887], ["Si", "16g", 0.008, 0.069, 0.3495], ["O", "8f", 0.5341, 0.4659, 0.25], ["O", "16g", -0.0013, 0.2132, 0.8695], ["O", "16g", 0.0158, 0.1356, 0.0863]], "relaxed_in": "r²SCAN", "starting_structure": "a measured one from the Crystallography Open Database"}, "values": {"conductivity_W_per_m_K": null}, "ground_state": {"method": "r²SCAN", "program": "dft", "energy_above_hull_meV_per_atom": 5, "magnetic_order": "ferromagnetic", "kind_of_order_is_decided_in_this_method": false}, "notes_on_the_results": {"notes": ["The conductivity isn't settled, since the calculation gives its phonons a mean width of 14.3% of their frequencies, which is too wide for the method, whose limit is 8%. That width may be the method's error, since the crystal has stiff bonds, with phonons up to 1286 cm⁻¹, and where such bonds swing, as in a molecular ion, this method can overstate four-phonon scattering. Without four-phonon scattering, whose calculated rates are unsure once they are so high, the mean width would be 5.4%. The fitted force constants give no imaginary phonon.", "The solution itself came to 1.40 W/(m K), as a mean over directions. That and the figures below may be far off, and count as no values. In our tests, crystals that were too anharmonic mostly came out at 0.4 to 0.9 times their measured conductivities, but CuI at 4 times. The force constants were fitted to the forces in 22 randomly displaced supercells, with Born charges found by perturbation theory with PBEsol+U, on the crystal as relaxed in that, with a U of 7 eV on Cu.", "By direction, the solution came to 1.58 W/(m K) in the plane of a and b, and 1.04 along c.", "The heat capacity is 2.68 MJ/(m³ K). In displacements as large as classical thermal motion's, the cubic forces are 19% of the harmonic ones. The strongest bonds set that figure, which says little of a loosely held atom. Over all the modes, most of which carry little heat, the phonons' widths are on average 14.3% of their frequencies, and would be 5.4% without four-phonon scattering. Four-phonon collisions make 36% of the scattering of those that carry the heat.", "Half of the heat is carried by phonons below 187 cm⁻¹, and nine tenths below 690, in a spectrum that reaches 1286 and whose widest gap runs from 797 to 971. Half is carried by free paths of over 0.57 nm, in modes that hold 5.6% of the heat capacity. Half is carried by phonons that are faster than 2.2 km/s, and half by those that live longer than 0.29 ps. These medians follow whichever modes still carry the heat, so more scattering can raise them.", "By frequency, in steps of 100 cm⁻¹ from zero, the shares of the heat are 38, 13, 17, 7, 5, 4, 6 and 5%, with 5% above 800. By branch, counted from the lowest at each wavevector, the first 6 carry 8, 6, 2, 0, 5 and 0%, and the other 186 together 79%.", "These are the 8 modes with the largest shares of the heat on this mesh of 75 wavevectors, each with its number of equivalent wavevectors, its frequency, speed and lifetime, and their joint share: branch 13 at q = (1/5, 0, 0), ×4, 73 cm⁻¹, 6.7 km/s, 1.0 ps, 6.4%; branch 1 at q = (1/5, 0, 1/3), ×8, 39 cm⁻¹, 3.1 km/s, 2.1 ps, 4.8%; branch 5 at q = (0, 0, 1/3), ×2, 41 cm⁻¹, 5.5 km/s, 2.6 ps, 4.3%; branch 1 at q = (0, 0, 1/3), ×2, 19 cm⁻¹, 2.5 km/s, 6.3 ps, 2.1%; branch 2 at q = (0, 0, 1/3), ×2, 19 cm⁻¹, 2.5 km/s, 6.3 ps, 2.1%; branch 2 at q = (1/5, 0, 0), ×4, 37 cm⁻¹, 3.7 km/s, 0.99 ps, 1.9%; branch 12 at q = (2/5, 1/5, 0), ×8, 85 cm⁻¹, 2.9 km/s, 1.0 ps, 1.5%; branch 2 at q = (1/5, 0, 1/3), ×8, 39 cm⁻¹, 2.5 km/s, 0.92 ps, 1.3%. The modes nearest Γ also stand for the longer waves that the mesh misses, so their shares, and those of the lowest frequencies, depend on the mesh. The four-phonon rates are sampled at random, so the lifetime and share of a mode that is scattered mostly that way can be far off.", "It would be 28% higher without four-phonon scattering, 1% higher with one isotope of each element, and the same by relaxation times. Tunnelling between modes gives 74% of it, or 1.0 W/(m K), which is left out of the shares of the heat above. Our own correction for the longest sound waves, which phono3py's mesh samples poorly, gives 3% of the conductivity. In grains of 100 nm, whose walls scatter every phonon, it is 1.39 W/(m K), or 99% as much. Of the heat in those grains, tunnelling aside, half is carried below 198 cm⁻¹ and nine tenths below 692, and the lowest three branches carry 15%. With the bulk crystal's tunnelling, the conductivity within such a grain is 1.57 W/(m K) along a, 1.57 along b and 1.02 along c. Tunnelling isn't calculated again for the mean values without four-phonon scattering, with one isotope of each element and in grains, but is held at 1.0 W/(m K).", "By the fitted force constants, the lowest optical mode at Γ is 40 cm⁻¹, moving the atoms mostly perpendicular to c, with 48% of its kinetic energy on O (17% on O2 and 16% on O3), 29% on Si, 12% on Sr and 12% on Cu; and the lowest mode of the waves that double the cell, at Z, is 27 cm⁻¹, moving the atoms mostly perpendicular to c, with 40% of its kinetic energy on O (15% on O2 and 15% on O3), 27% on Si, 18% on Sr and 14% on Cu. Under 40 cm⁻¹ the fit can be off by tens of cm⁻¹, and can hide a weak instability.", "At 600 K its phonons are strongly damped. Heat then also shifts their frequencies, which is left out, and can change the value by a third or more. The widths and the four-phonon share may be too high, and the conductivity too low, since the crystal has stiff bonds, with phonons up to 1286 cm⁻¹, and where such bonds swing, as in a molecular ion, this method can overstate four-phonon scattering.", "A separate calculation of its harmonic spectrum, by frozen waves, found no imaginary mode at its own wavevectors.", "The remaining notes are on the crystal's structure and ground state.", "The magnetic order is undecided, since the lowest states are too close to rank with confidence.", "Without a U, the gap in r²SCAN of a compound with moments on an open d shell can be several times too narrow."]}, "run_times": {"this_property": ["Drawing of randomly displaced supercells: 3 s on 4 vCPUs (AMD EPYC).", "r²SCAN single point, 26 runs (spin-polarised): from 42 s (192 atoms, 2 k-points) to 3.5 min (320 atoms, 3 k-points) on 16 vCPUs (AMD EPYC), summing to 43 min.", "PBEsol+U single point, 3 runs (64 atoms, spin-polarised): from 21 s (18 k-points) to 27 s (75 k-points) on 16 vCPUs (AMD EPYC), summing to 69 s.", "PBEsol+U search for the lowest filling of the orbitals (64 atoms, 4 k-points, spin-polarised, light settings): 5.7 min on 4 vCPUs (AMD EPYC).", "PBEsol+U relaxation (64 atoms, 18 k-points, spin-polarised, 6 steps): 37 s on 16 vCPUs (AMD EPYC).", "PBEsol+U single point with band energies, 2 runs (64 atoms, 75 k-points, spin-polarised): 40 s (bands at 7 k-points) and 58 s (bands at 16 k-points) on 16 vCPUs (AMD EPYC).", "PBEsol+U DFPT permittivity and Born charges with their ground state (64 atoms, 18 k-points, 32-point k-mesh for the field's response in a reduced basis, spin-polarised): 7.2 min on 32 vCPUs (AMD EPYC).", "phono3py and FourPhonon, phonon Boltzmann transport with three-phonon scattering and randomly sampled four-phonon processes, after a fit of force constants to given forces (64 atoms, 75 three-phonon q-points): 9.9 min on 16 vCPUs (AMD EPYC).", "Together these used 19 vCPU-hours."]}}